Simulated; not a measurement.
{"formula": "YNi5", "space_group": "P6/mmm", "property": "plasma frequency and Fermi velocity", "method": {"name": "r²SCAN", "program": "The DFT code and BoltzTraP2 26.3.1", "known_error": "In our tests on 28 metals, its plasma frequencies missed the measured ones by 13% in the median and were mostly too high, most of all in the magnets Fe and FeSn, at 1.7 and 2.6 times the measured."}, "notes": ["BoltzTraP2 interpolated the bands from 216 irreducible k-points. The sums over the Fermi surface are at 300 K, without spin–orbit coupling. The plasma frequency is Drude's, unscreened. All electrons are taken to have one mean free path λ, which isn't calculated. Correlations that make electrons heavier are left out.", "These are the figures of the magnetic order that is given, and can change much with that order.", "The remaining notes are on the crystal's structure and ground state.", "r²SCAN can give a metal moments that are too large, or that the real one lacks, and can choose the wrong order."], "structure": {"cell": {"a": 4.842, "c": 3.914}, "sites": [["Y", "1a", 0, 0, 0], ["Ni", "2c", "1/3", "2/3", 0], ["Ni", "3g", 0.5, 0, 0.5]], "relaxed_in": "r²SCAN", "starting_structure": "a measured one from the Crystallography Open Database"}, "values": {"plasma_frequency_eV": 4.39, "rms_fermi_velocity_1e5_m_per_s": 3.68, "resistivity_times_mean_free_path_1e-16_ohm_m2": 10.6, "lowest_plasma_frequency_eV": 4.17, "highest_plasma_frequency_eV": 4.81, "resistivity_times_mean_free_path_along_best_axis_1e-16_ohm_m2": 8.57, "resistivity_times_mean_free_path_along_worst_axis_1e-16_ohm_m2": 12.1, "spin_polarisation_of_current_percent": 8}, "ground_state": {"method": "r²SCAN", "program": "dft", "energy_above_hull_meV_per_atom": 0, "magnetic_order": "ferromagnetic"}, "notes_on_the_results": {"notes": ["The plasma frequency is 4.17 eV in the ab plane and 4.81 along c, with a root mean square of 4.39.", "The resistivity times λ is 12.1 × 10⁻¹⁶ Ω m² in the ab plane and 8.57 along c, with a harmonic mean of 10.6.", "The mean plasma frequency is 3.23 eV for the majority spin and 2.97 eV for the minority spin, which add in squares. In these sums the two spins have 0.17 and 0.55 states per eV and atom, with root-mean-square velocities of 5.50 and 2.86 × 10⁵ m/s. With one relaxation time, the current's spin polarisation is 8%, in favour of the majority spin."]}, "run_times": {"this_property": ["r²SCAN single point with band energies (6 atoms, 1,300 k-points, bands at 98 k-points, spin-polarised): 34 s on 4 vCPUs (AMD EPYC).", "r²SCAN single point with band energies, 2 runs (6 atoms, 1,300 k-points, spin-polarised): 14 s (bands at 320 k-points) and 26 s (bands at 216 k-points) on 16 vCPUs (AMD EPYC).", "BoltzTraP2, band interpolation and Boltzmann transport, 2 runs (6 atoms, 13 bands): 11 s (216 irreducible k-points) and 13 s (98 irreducible k-points) on 4 vCPUs (Intel Xeon).", "Together these used 15 vCPU-minutes."]}}